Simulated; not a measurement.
{"formula": "Tl2PaSbO6", "space_group": "Fm-3m", "property": "spin–orbit splittings at the band edges", "method": {"name": "r²SCAN with spin–orbit coupling", "program": "dft", "known_error": "In our tests on 11 semiconductors with no atom heavier than tellurium, r²SCAN's split-off energies were typically 5% under the measured ones (in Carrier and Wei, arXiv:cond-mat/0403409), while its gaps are usually too narrow, and its spin splittings have had only one test against measurement (Sakano et al., arXiv:1205.3005)."}, "notes": ["The bands, and so the gap, were made self-consistent with spin–orbit coupling, with no atom moved.", "The crystal has an inversion, which with time reversal keeps every level twofold, so no band's spins are split.", "The remaining notes are on the crystal's structure and ground state.", "Few compounds of Pa have been made, so a missing competing phase is likelier than usual.", "Where empty 5f levels set the gap, that in r²SCAN can be far narrower than a hybrid functional's, and we haven't tested it against measurement."], "values": {"r²SCAN_gap_without_the_coupling_eV": 2.03, "r²SCAN_gap_with_the_coupling_eV": 1.94, "valence_top_at": "X", "conduction_bottom_at": "X", "valence_spin_splitting_meV": 0, "valence_spin_splitting_coefficient_α_eV_Å": 0, "conduction_spin_splitting_meV": 0, "conduction_spin_splitting_coefficient_α_eV_Å": 0}, "structure": {"cell": {"a": 8.401}, "sites": [["Tl", "8c", 0.25, 0.25, 0.25], ["Pa", "4a", 0, 0, 0], ["Sb", "4b", 0.5, 0.5, 0.5], ["O", "24e", 0.2607, 0, 0]], "relaxed_in": "r²SCAN", "starting_structure": "a calculated one from the Alexandria database"}, "ground_state": {"method": "r²SCAN", "program": "dft", "energy_above_hull_meV_per_atom": 32, "magnetic_order": "none"}, "notes_on_the_results": {"notes": ["Without the coupling, neither edge is a threefold level that lies clear of the other bands, so no split-off energy is given."]}, "run_times": {"this_property": ["r²SCAN+SOC single point with band energies (10 atoms, 4×4×4 k-mesh, with a search for the band edges over many further k-points): 6 s on 16 vCPUs (Intel Xeon)."]}}